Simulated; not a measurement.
{"formula": "In4Se", "space_group": "I4/m", "property": "surface energy and work function", "of": {"face": "(1 0 0)", "termination": "half a plane of Se, with In at 0.73 Å beneath it as cut"}, "method": {"name": "r²SCAN+rVV10 on a slab", "program": "dft", "known_error": "In our r²SCAN tests, work functions were 0.2 eV too low on average and up to 0.7 (37 faces of 16 crystals), and five elements' mean surface energies within 21% of measurement; compounds' are untested."}, "notes": ["The surface stress is rough: in our test on one face of a metal, it went from 0.8 to 1.9 N/m with the mesh and the thickness.", "The cut leaves half of one plane on each side, and a face that ends in a whole plane can have very different values.", "The cut breaks 19.4 In–In (3.32 to 3.43 Å) and 12.9 In–Se (3.07 Å) bonds per nm², for the two new faces together.", "The slab is bare and stoichiometric. A learned potential (PET-OMat) chose its cut and starting positions, from which r²SCAN+rVV10 relaxed it, with its middle held. A reconstruction may have been missed, and no other thickness was tried."], "caution": "Some of these results are doubtful; see the notes after them.", "values": {"surface_energy_J_per_m2": 0.44, "work_function_eV": 4.31, "tensile_surface_stress_averaged_over_directions_N_per_m": 0.3, "outer_atoms_move_out_from_slab_middle_A": {"Se": -0.01}}, "structure": {"cell": {"a": 8.208, "c": 3.774}, "sites": [["In", "8h", 0.2182, 0.4114, 0], ["Se", "2a", 0, 0, 0]], "relaxed_in": "r²SCAN+rVV10", "starting_structure": "a calculated one from the Alexandria database", "slab": {"atoms": 40, "thickness_A": 16.4, "surface_cell": {"a": 7.55, "b": 8.21, "gamma": 90.0}}}, "ground_state": {"method": "r²SCAN+rVV10", "program": "dft", "energy_above_hull_meV_per_atom": 115, "magnetic_order": "none"}, "notes_on_the_results": {"notes": ["Another cut of this face, which the learned potential puts about as low or lower, wasn't calculated to the end or failed a check."]}, "run_times": {"this_property": ["The learned potential PET-OMat, first guess at the structure, which DFT may not use (5 atoms): 13 s on 4 vCPUs (AMD EPYC).", "The learned potential PET-OMat, screening and relaxations of candidate slabs, 3 runs (at most 112 atoms): from 37 s (1 face) to 2.4 min (14 faces) on 16 vCPUs (AMD EPYC), summing to 3.9 min.", "r²SCAN+rVV10 relaxation in a fixed cell, 2 runs (cell with vacuum): 44 s (20 atoms, 50 k-points, 11 steps) and 5.5 min (30 atoms, 30 k-points, 36 steps) on 16 vCPUs (AMD EPYC).", "r²SCAN+rVV10 relaxation in a fixed cell (15 atoms, 60 k-points, cell with vacuum, 14 steps): 3.1 min on 4 vCPUs (AMD EPYC 9R45).", "r²SCAN+rVV10 single point, 3 runs (cell with vacuum): from 23 s (15 atoms, 135 k-points) to 2.1 min (30 atoms, 75 k-points) on 16 vCPUs, summing to 2.9 min.", "r²SCAN+rVV10 single point, 3 runs (5 atoms): from 38 s (1,680 k-points) to 55 s (1,620 k-points) on 4 vCPUs, summing to 2.3 min.", "r²SCAN+rVV10 relaxation in a fixed cell (40 atoms, 25 k-points, cell with vacuum, 7 steps): 1.7 min on 16 vCPUs (Intel Xeon).", "r²SCAN+rVV10 single point, 2 runs: 55 s (10 atoms, 896 k-points) and 2.4 min (40 atoms, 56 k-points, cell with vacuum) on 16 vCPUs (Intel Xeon).", "Together these used 5.2 vCPU-hours.", "These runs were for 4 cuts of its faces together."]}}